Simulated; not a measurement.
{"formula": "Y3Te2S", "space_group": "P-3m1", "property": "relaxed structure and formation energy", "method": {"name": "r²SCAN+rVV10", "program": "dft"}, "notes": ["A learned potential took the relaxation's first steps, and DFT finished it. No distortion of lower symmetry was looked for, except any that an order of spins or orbitals brings, so the crystal may be unstable against one.", "The values with spin–orbit coupling rest on a further run, with no atom moved. All the others leave it out.", "The hull is built from a list of measured and predicted phases of these elements, in the same method. Most of those were relaxed by a learned potential and then loosely by DFT, which in a few left the potential's cell as it was.", "In our tests the cohesive energies of 22 transition metals missed by 0.4 eV per atom on average, and a compound carries its elements' errors in proportion.", "The states at the Fermi level are averaged over about 0.1 eV.", "A label such as Y1 counts that element's sites, in the structure's order.", "The formation energy is relative to hcp Y (ferromagnetic in r²SCAN+rVV10, unlike the real metal; the moments lower that metal by about 40 meV per Y atom), trigonal Te and orthorhombic S₈.", "Our list of phases has no other structure of this formula, so none was compared."], "values": {"formation_energy_eV_per_atom": -1.778, "energy_above_hull_meV_per_atom": 70, "cohesive_energy_eV_per_atom": 5.3, "band_gap_eV": 0.0, "states_at_fermi_level_per_eV_per_atom": 0.69, "unenhanced_sommerfeld_coefficient_mJ_per_K2_per_mol_of_atoms": 1.62, "density_g_per_cm3": 5.87, "volume_Å3_per_atom": 26.12, "magnetic_order": "none", "formation_energy_with_spin_orbit_eV_per_atom": -1.772, "band_gap_with_spin_orbit_eV": 0.0, "states_at_fermi_level_with_spin_orbit_per_eV_per_atom": 0.69, "dimensions_of_bonding": 3, "is_polar": false, "nearest_neighbours_Å": {"Y–S": 2.76, "Y–Te": 3.06}, "neighbours": {"Y1": "6 Te at 3.06 Å [YTe₆ octahedron, angles 85 to 95°]", "Y2": "3 S at 2.76 Å, 3 Te at 3.10 Å and 3 Y at 3.67 Å [YS₃Te₃ octahedron, angles 84 to 97°]", "Te": "6 Y (3 at 3.06 and 3 at 3.10 Å)", "S": "6 Y at 2.76 Å"}, "lowest_mixture_of_other_formulas": [{"formula": "Y2TeS", "space_group": "P6_3/mmc", "share_of_atoms": 0.667, "formation_energy_eV_per_atom": -1.982, "structure_is_by_analogy": true}, {"formula": "YTe", "space_group": "P6_3/mmc", "share_of_atoms": 0.333, "formation_energy_eV_per_atom": -1.578, "structure_is_by_analogy": true}], "energy_above_that_mixture_meV_per_atom": 70}, "structure": {"cell": {"a": 4.138, "c": 10.568}, "sites": [["Y", "1a", 0, 0, 0], ["Y", "2d", "1/3", "2/3", 0.3683], ["Te", "2d", "1/3", "2/3", 0.8193], ["S", "1b", 0, 0, 0.5]], "relaxed_in": "r²SCAN+rVV10", "before_relaxation": {"source": "a calculated one from the Open Quantum Materials Database", "space_group": "P-3m1", "cell": {"a": 4.152, "c": 10.666}, "sites": [["Y", "1a", 0, 0, 0], ["Y", "2d", "1/3", "2/3", 0.3691], ["Te", "2d", "1/3", "2/3", 0.819], ["S", "1b", 0, 0, 0.5]]}}, "notes_on_the_results": {"notes": ["Through its 6 Te, Y1 shares edges with 12 Y, and corners with 6 Y (Y–Te–Y 179°). Through its 3 Te and 3 S, Y2 shares edges with 12 Y, and corners with 6 Y (Y–S/Te–Y 179 to 180°).", "The YTe in the mixture lies 35 meV per atom below a measured form, which is in space group Fm-3m (COD 9008769).", "No lower state came from starting with parallel or opposed spins."], "on_the_method": {"known_error": "On compounds with a large volume per atom in our tests, it missed measured formation enthalpies by 0.06 eV per atom and volumes by 1.7% on average. Its competing phases and elements may have used any of our builds. Put on one zero, their energies agreed within 0.13 meV per atom in nine of ten, but about one magnetic run in fifty ended in another state."}}, "run_times": {"relaxation_and_ground_state": ["The learned potential PET-MAD, first guess at the structure, which DFT may not use (6 atoms): 21 s on 4 vCPUs (AMD EPYC).", "r²SCAN+rVV10 single point, 7 runs (6 atoms): from 7 s (288 k-points, light settings) to 28 s (72 k-points, spin-polarised) on 4 vCPUs, summing to 96 s.", "r²SCAN+rVV10 single point, 3 runs (12 atoms, 144 k-points, spin-polarised, light settings): 7 to 20 s each on 16 vCPUs, summing to 37 s.", "r²SCAN+rVV10 relaxation (6 atoms, 243 k-points, 5 steps): 11 s on 16 vCPUs (Intel Xeon).", "r²SCAN+rVV10 single point with band energies (6 atoms, 400 k-points, bands at 192 k-points): 4 s on 16 vCPUs (AMD EPYC).", "r²SCAN+rVV10 single point with density of states (6 atoms, 144 k-points, 1,152-point k-mesh for the density of states): 10 s on 4 vCPUs (AMD EPYC).", "r²SCAN+rVV10+SOC single point with density of states (6 atoms, 144 k-points, 1,152-point k-mesh for the density of states): 16 s on 16 vCPUs (Intel Xeon).", "Together these used 27 vCPU-minutes."]}}